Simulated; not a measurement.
{"formula": "CuAg9", "space_group": "Pmmm", "property": "relaxed structure and formation energy", "method": {"name": "r²SCAN", "program": "dft", "known_error": "On alloys and other crystals with few anions or none in our tests, it missed measured formation enthalpies by 0.05 eV per atom and volumes by 1.5% on average. Its competing phases and elements may have used any of our builds. Put on one zero, their energies agreed within 0.13 meV per atom in nine of ten, but about one magnetic run in fifty ended in another state."}, "notes": ["A learned potential took the relaxation's first steps, and DFT finished it. No distortion of lower symmetry was looked for, except any that an order of spins or orbitals brings, so the crystal may be unstable against one.", "The hull is built from a list of measured and predicted phases of these elements, in the same method. Most of those were relaxed by a learned potential and then loosely by DFT, which in a few left the potential's cell as it was.", "In our tests the cohesive energies of 22 transition metals missed by 0.4 eV per atom on average, and a compound carries its elements' errors in proportion.", "The states at the Fermi level are averaged over about 0.1 eV.", "A label such as Ag1 counts that element's sites, in the structure's order.", "The formation energy is relative to fcc Cu and fcc Ag."], "caution": "Some of these results are doubtful; see the notes after them.", "values": {"formation_energy_eV_per_atom": 0.04, "energy_above_hull_meV_per_atom": 40, "cohesive_energy_eV_per_atom": 2.93, "band_gap_eV": 0.0, "states_at_fermi_level_per_eV_per_atom": 0.27, "unenhanced_sommerfeld_coefficient_mJ_per_K2_per_mol_of_atoms": 0.62, "density_g_per_cm3": 10.26, "volume_Å3_per_atom": 16.74, "magnetic_order": "none", "dimensions_of_bonding": 3, "is_polar": false, "nearest_neighbours_Å": {"Ag–Ag": 2.7, "Cu–Ag": 2.78}, "neighbours": {"Cu": "10 Ag (2 at 2.78 and 8 at 2.82 Å) and 2 Cu at 2.89 Å [cuboctahedron]", "Ag1": "12 Ag (8 at 2.88, 2 at 2.89 and 2 at 2.94 Å) [cuboctahedron]", "Ag2": "1 Cu at 2.78 Å and 11 Ag (4 at 2.86, 6 at 2.89 and 1 at 2.96 Å) [cuboctahedron]", "Ag3": "12 Ag at 2.88 to 2.96 Å [cuboctahedron]", "Ag4": "8 Ag at 2.70 to 2.92 Å and 4 Cu at 2.82 Å [cuboctahedron]", "Ag5": "12 Ag at 2.88 to 2.94 Å [cuboctahedron]"}, "lowest_mixture_of_other_formulas": [{"formula": "Ag", "share_of_atoms": 0.9}, {"formula": "Cu", "share_of_atoms": 0.1}], "energy_above_that_mixture_meV_per_atom": 40}, "structure": {"cell": {"a": 2.885, "b": 4.023, "c": 14.42}, "sites": [["Cu", "1a", 0, 0, 0], ["Ag", "1h", 0.5, 0.5, 0.5], ["Ag", "2q", 0, 0, 0.1928], ["Ag", "2q", 0, 0, 0.3978], ["Ag", "2t", 0.5, 0.5, 0.0935], ["Ag", "2t", 0.5, 0.5, 0.2961]], "relaxed_in": "r²SCAN", "before_relaxation": {"source": "a calculated one from the Open Quantum Materials Database", "space_group": "Pmmm", "cell": {"a": 2.914, "b": 4.095, "c": 14.575}, "sites": [["Cu", "1a", 0, 0, 0], ["Ag", "1h", 0.5, 0.5, 0.5], ["Ag", "2q", 0, 0, 0.1937], ["Ag", "2q", 0, 0, 0.3985], ["Ag", "2t", 0.5, 0.5, 0.0941], ["Ag", "2t", 0.5, 0.5, 0.2972]]}}, "notes_on_the_results": {"notes": ["Another structure of this formula, one from OQMD in space group P4/mmm, lies 10 meV per atom below the crystal. That structure has a formation energy of 0.030 eV per atom and 16.7 Å³ per atom, and is listed with 10 atoms in its primitive cell. On its own mesh of k-points, that structure's gap is zero in r²SCAN.", "No lower state came from starting with parallel spins."]}, "run_times": {"relaxation_and_ground_state": ["The learned potential PET-MAD, first guess at the structure, which DFT may not use (10 atoms): 11 s on 4 vCPUs (Intel Xeon).", "r²SCAN single point, 5 runs (10 atoms): from 21 s (48 k-points, spin-polarised) to 56 s (588 k-points) on 4 vCPUs (Intel Xeon), summing to 2.8 min.", "r²SCAN relaxation (10 atoms, 224 k-points, 5 steps): 11 s on 16 vCPUs (Intel Xeon).", "r²SCAN single point with band energies (10 atoms, 252 k-points, bands at 254 k-points): 17 s on 16 vCPUs (Intel Xeon).", "Together these used 20 vCPU-minutes."]}}